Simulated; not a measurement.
{"step": "TaCl4* → TaCl3* + Cl*", "face": "Al₃Ta(110)", "about": "Part of a network of reactions for the thermal atomic layer deposition of Al3Ta on itself. The slab was cut from the crystal at rev-vdW-DF2's lattice (a = 3.846, c = 8.550 Å), and is 8.1 Å thick, with its lowest 57% of atoms held and Al outermost. In rev-vdW-DF2 it had the lowest surface energy of 23 endings of 9 low-index faces that aren't polar, each in its smallest cell, at chemical potentials midway between those of the film's equilibria with its two neighbouring solids. In rev-vdW-DF2's tests of this slab with Cl, CO and an adatom, a finer k-mesh than the energies' moved an energy of adsorption by up to 0.01 eV (0.7%), a wider cell (where the site was the same) by 0.01 eV (0.6%), and more held layers by 0.04 eV (2.3%), where the percentages are of those energies' mean size.", "method": "Plane-wave PAW DFT in our DFT code. rev-vdW-DF2 made the structures and vibrations, from starts that learned potentials proposed, and r²SCAN+rVV10, optB88-vdW and RPBE are single points on those structures. optB88-vdW is close kin to rev-vdW-DF2, so their agreement shows little, and RPBE has no dispersion, so it binds large fragments too weakly. A star marks what is adsorbed. Each fragment is alone in its cell on a clean face, where a film that grows is crowded and rough. Energies are electronic, with no zero-point energy unless they say so. The slab is Al66Ta18, with its lowest 48 atoms held, in a cell of 1.40 nm² by 25 Å, with a dipole correction. Its k-mesh is 2×2 shifted for structures and 3×3 for energies, which are extrapolated from a Gaussian smearing of 0.2 eV. Each energy had a search for lower electronic states. rev-vdW-DF2's also tested for a magnet, and the other methods have spin only where it found one. Wavenumbers are with the slab held still, so by the reduced mass the stretch of a bond to one of its atoms is too low, by up to about half where that atom is much the lighter. Reactants and products are each at their lowest found, and apart, from runs that aren't among those timed here. Atoms count as bonded within 1.22 times the sum of their covalent radii plus 0.1 Å, and hollows of different stacking aren't told apart.", "search": "The learned potential PET-MAD began 18 scans and 40 guesses with the bonds half made, and refined the lowest, which it also tried at 24 other places. Another learned potential climbed from 32 copies of the lowest tops. DFT tried 3 of the lowest paths, and a lower one may exist. Moves between sites and conformers are taken to be faster than the step. One calculator jumped between all these structures, which is the likely cause of any warning on its trajectory's energy.", "known_errors": ["Against 15 barriers of small molecules on Ru, Rh, Ir and NiAl, derived from measurements (three are those of functionals that match molecular beams, one of them RPBE), the mean absolute error was 0.41 eV (46% of the mean size) in rev-vdW-DF2, 0.50 (55%) in r²SCAN+rVV10, 0.35 (39%) in optB88-vdW and 0.16 (18%) in RPBE. On average rev-vdW-DF2 put the 7 from the gas 0.56 eV (77%) too low, the 5 splittings on the surface 0.29 eV (31%) too low and the 3 recombinations 0.28 eV (22%) too high. In rev-vdW-DF2, 29 differences between them of over 0.2 eV (0.87 on average) were 58% off, and 86% had the right sign. So rev-vdW-DF2 missed our pass mark (0.2 eV and 25%, with differences under 50% off and 85% right in sign). RPBE met it. Trends between faces are barely tested. No measured case had a halogen, a precursor or a large ligand, or was on Mo or a silicide.", "In all 26 whole reactions that were checked against tabulated enthalpies (of metal halides, carbonyls and RuO₄), all four methods put the way from the gaseous precursor to the film too far uphill, by a mean 1.6 to 1.9 eV a molecule (47% to 57% of the mean size). Their spread doesn't show this error, and how it's shared among the steps is unknown.", "A random 162 steps were searched again on PET-MAD alone, about three times as hard and from another seed. In rev-vdW-DF2 its top was over 0.1 eV lower (about 14% of a typical barrier) in 24, and that much higher in 11. Only 10 of the lower ones were converged saddles that lead to the products, and those were at most 0.5 eV lower.", "As a test of the program alone, VASP made r²SCAN+rVV10 single points on the same structures for 1099 steps of smaller fragments without spin. Its barriers differed from our DFT code's by a mean 0.004 eV (0.6% of their mean size), and by at most 0.03."], "outcome": "The top is a saddle that was converged on DFT's forces, with a negative curvature along its mode. DFT relaxations from its two sides gave the structures before and after it. Those could stop at 0.05 eV/Å, so either may be a shelf and no true minimum.", "top_above_the_reactants_eV": {"rev-vdW-DF2": 0.53, "r²SCAN+rVV10": 0.66, "optB88-vdW": 0.52, "RPBE": 0.47, "range": "0.19 eV, 35% of their mean size (0.14 eV without RPBE)"}, "reaction_energy_eV": {"rev-vdW-DF2": 0.11, "r²SCAN+rVV10": 0.26, "optB88-vdW": 0.09, "RPBE": -0.04, "range": "0.30 eV, 240% of their mean size (0.17 eV without RPBE)", "signs": "differ, but only by RPBE's"}, "rates": {"about": "By transition-state theory, at kT/h over the highest in free energy of the top and the two sides, with no tunnelling, diffusion or count of equivalent paths. Where two fragments meet, a constant is per site, and is to be multiplied by both coverages. The adsorbate's atoms vibrate harmonically on a rigid slab, with imaginary modes and those under 50 cm⁻¹ raised to that, which understates the entropy of what is loosely bound.", "°C": [200, 300, 400], "forward": {"rev-vdW-DF2_zero_point_change_to_the_top_eV": -0.02, "rev-vdW-DF2_prefactor_over_the_top_at_300_°C_per_s": "1.0e+13", "log10_rate_constant_per_s": {"rev-vdW-DF2": [7.5, 8.5, 9.2], "r²SCAN+rVV10": [6.2, 7.4, 8.2], "optB88-vdW": [7.6, 8.6, 9.3], "RPBE": [8.2, 9.1, 9.7], "range": [2.0, 1.7, 1.5], "range_without_RPBE": [1.4, 1.2, 1.1]}}, "backward": {"rev-vdW-DF2_zero_point_change_to_the_top_eV": 0.0, "rev-vdW-DF2_prefactor_over_the_top_at_300_°C_per_s": "1.5e+12", "log10_rate_constant_per_s": {"rev-vdW-DF2": [7.7, 8.5, 9.1], "r²SCAN+rVV10": [7.9, 8.7, 9.2], "optB88-vdW": [7.6, 8.4, 8.9], "RPBE": [6.7, 7.7, 8.4], "range": [1.2, 1.0, 0.8], "range_without_RPBE": [0.3, 0.3, 0.3]}}}, "in_rev-vdW-DF2": {"apart": {"TaCl4*": "Ta to 4 Al and 1 Ta; Cl to 1 Al (×4)", "TaCl3*": "Ta to 4 Al and 1 Ta; Cl to 1 Al (×2)", "Cl*": "Cl to 2 Al"}, "along_the_path": {"before": {"eV_against_the_top_on_the_structures_mesh": -0.55, "parting_Ta1–Cl2_Å": 2.48, "bonded": "Ta to 4 Al and 1 Ta; Cl to 1 Al (×4)"}, "top": {"eV_against_the_top_on_the_structures_mesh": 0.0, "parting_Ta1–Cl2_Å": 3.36, "bonded": "Ta to 4 Al and 1 Ta; Cl to 2 Al; Cl to 1 Al (×3)"}, "after": {"eV_against_the_top_on_the_structures_mesh": -0.15, "parting_Ta1–Cl2_Å": 4.12, "bonded": "Ta to 5 Al and 1 Ta; Cl to 2 Al; Cl to 1 Al (×2)"}}, "at_the_top": {"bonds_to_the_slab_Å": {"Ta1–Ta(s)": [2.65], "Ta1–Al(s)": [2.8, 2.89, 3.03, 3.05], "Cl2–Al(s)": [2.38, 2.57], "Cl3–Al(s)": [2.55], "Cl4–Al(s)": [2.61], "Cl5–Al(s)": [2.38]}, "own_bonds_Å": {"Ta1–Cl3": 2.38, "Ta1–Cl4": 2.44, "Ta1–Cl5": 2.52}, "bader_charge_e": -2.06, "bader_charges_e": {"Ta1": 0.88, "Cl2": -0.84, "Cl3": -0.68, "Cl4": -0.68, "Cl5": -0.74}, "work_function_eV": {"clean": 4.01, "with_it": 4.43}, "d_band_centre_of_the_bonded_atoms_when_clean_eV": 0.47, "largest_move_of_a_slab_atom_Å": 0.15, "wavenumbers_cm-1": "84i 27 50 63 77 99 111 119 129 144 180 209 246 277 307", "structure_Å": "Ta1 0.00 0.00 1.45; Cl2 2.59 -2.04 2.12; Cl3 1.74 1.28 2.45; Cl4 -1.98 1.04 2.43; Cl5 -1.11 -2.02 2.46; Ta(s) 0.05 -0.15 -1.19; Al(s) -1.32 2.08 0.13; Al(s) 1.41 -2.33 0.07; Al(s) 1.42 2.10 0.06; Al(s) -1.37 -2.35 0.11; Al(s) 4.12 -2.28 0.07"}}, "doubts": ["Some of these results are doubtful; see the notes after them."], "notes_on_the_results": {"doubts": ["TaCl4* had the program's warning on its electronic state: unconfirmed state."]}, "run_times": ["a search for a fragment's poses with the learned potential PET-MAD (89 atoms): 506 s on 16 vCPUs (Intel Xeon).", "a search for a step's saddles with the learned potential PET-MAD (89 atoms): 875 s on 16 vCPUs (AMD EPYC).", "rev-vdW-DF2 search for a saddle and its ends in our DFT code, with the learned potential PET-MAD choosing the steps, 2 runs (89 atoms): 445 to 833 s each on 16 vCPUs (AMD EPYC).", "rev-vdW-DF2 relaxation of a slab in our DFT code (84 atoms): 35 s on 16 vCPUs (AMD EPYC).", "rev-vdW-DF2 single point on a slab in our DFT code, with a search for lower electronic states, 3 runs (84 to 89 atoms): 18 to 240 s each on 16 vCPUs (AMD EPYC).", "r²SCAN+rVV10 single point on a slab in our DFT code, with a search for lower electronic states, 2 runs (84 to 89 atoms): 126 to 169 s each on 16 vCPUs (AMD EPYC).", "optB88-vdW single point on a slab in our DFT code, with a search for lower electronic states, 2 runs (84 to 89 atoms): 29 to 63 s each on 16 vCPUs (AMD EPYC).", "RPBE single point on a slab in our DFT code, with a search for lower electronic states, 2 runs (84 to 89 atoms): 28 to 34 s each on 16 vCPUs (AMD EPYC).", "searches for saddles and their ends with a learned potential, and not DFT (89 atoms): 15 s on one shared H100.", "rev-vdW-DF2 force constants of an adsorbate by finite differences in our DFT code (89 atoms): 558 s on 16 vCPUs (Intel Xeon)."]}